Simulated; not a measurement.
{"formula": "Zr2Pt", "space_group": "Pnma", "property": "plasma frequency and Fermi velocity", "method": {"name": "r²SCAN", "program": "The DFT code and BoltzTraP2 26.3.1", "known_error": "In our tests on 28 metals, its plasma frequencies missed the measured ones by 13% in the median and were mostly too high, most of all in the magnets Fe and FeSn, at 1.7 and 2.6 times the measured."}, "notes": ["BoltzTraP2 interpolated the bands from 2470 irreducible k-points. The sums over the Fermi surface are at 300 K, without spin–orbit coupling. The plasma frequency is Drude's, unscreened. All electrons are taken to have one mean free path λ, which isn't calculated. Correlations that make electrons heavier are left out."], "caution": "The crystal's structure or ground state is in some doubt; see the notes after the results.", "structure": {"cell": {"a": 6.697, "b": 4.549, "c": 8.223}, "sites": [["Zr", "4c", 0.0091, 0.25, 0.1777], ["Zr", "4c", 0.1565, 0.25, 0.5846], ["Pt", "4c", 0.252, 0.25, 0.9096]], "relaxed_in": "r²SCAN", "starting_structure": "a calculated one from the Alexandria database"}, "values": {"plasma_frequency_eV": 1.95, "rms_fermi_velocity_1e5_m_per_s": 1.92, "resistivity_times_mean_free_path_1e-16_ohm_m2": 29.4, "lowest_plasma_frequency_eV": 1.52, "highest_plasma_frequency_eV": 2.49, "resistivity_times_mean_free_path_along_best_axis_1e-16_ohm_m2": 20.0, "resistivity_times_mean_free_path_along_worst_axis_1e-16_ohm_m2": 41.6}, "ground_state": {"method": "r²SCAN", "program": "dft", "energy_above_hull_meV_per_atom": 16, "magnetic_order": "none"}, "notes_on_the_results": {"notes": ["The plasma frequency is 2.49 eV along a, 1.68 along b and 1.52 along c, with a root mean square of 1.95. On their own k-mesh, these sums have 0.82 states per eV and atom at the Fermi level.", "The resistivity times λ is 20.0 × 10⁻¹⁶ Ω m² along a, 35.8 along b and 41.6 along c, with a harmonic mean of 29.4.", "The remaining notes are on the crystal's structure and ground state.", "The crystal lies 16 meV per atom above another structure of this formula, one built by analogy with a form of Zr₂Ni, in space group I4/mcm."]}, "run_times": {"this_property": ["r²SCAN single point with band energies, 11 runs (12 atoms, 200 k-points): from 9 s (bands at 60 k-points) to 1.7 min (bands at 824 k-points) on 16 vCPUs, summing to 6.7 min.", "BoltzTraP2, band interpolation and Boltzmann transport, 5 runs (12 atoms, 11 bands): from 3 s (60 irreducible k-points) to 40 s (2,470 irreducible k-points) on 4 vCPUs (AMD EPYC), summing to 57 s.", "Together these used 1.9 vCPU-hours."]}}